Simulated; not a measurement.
{"formula": "Ba3MoN4", "space_group": "Pbca", "property": "vacancy", "of": {"defect": "N vacancy", "site": ["N", "8c", 0.0728, 0.0162, 0.3477], "charge": 0}, "method": {"name": "r²SCAN supercell, relaxed in a fixed cell", "program": "dft", "known_error": "In 25 pure metals the vacancy's energy was 0.3 eV from the measured one on average and up to 1.1 eV off, and five vacancies other than O's in compounds with a gap were 0.2 to 1.1 eV too low; no alloy or metallic compound was checked, and of magnetic compounds only two oxides, whose O vacancies were 0.3 and 0.9 eV too high."}, "notes": ["It is in a supercell of 64 atoms that repeats every 10.4 Å.", "In the compound the chemical potential of N is at most its element's, and wherever it is lower, the vacancy costs less by as much.", "Only the neutral defect was calculated, though in a crystal with a gap a charged one may cost less.", "An element's sites are numbered in the order in which the structure lists them.", "The remaining notes are on the crystal's structure and ground state.", "The gap in r²SCAN is typically 20 to 30% too narrow, by our tests."], "values": {"formation_energy_with_its_atom_put_in_its_element_eV": 2.9, "the_same_with_no_atom_moved_eV": 3.51, "element_as": "N₂ molecules", "change_of_net_moment_muB": 1.0}, "structure": {"cell": {"a": 10.399, "b": 12.175, "c": 10.877}, "sites": [["Ba", "8c", 0.0313, 0.1054, 0.1256], ["Ba", "8c", 0.1252, 0.643, 0.0287], ["Ba", "8c", 0.1997, 0.1192, 0.7213], ["Mo", "8c", 0.198, 0.114, 0.4041], ["N", "8c", 0.0728, 0.0162, 0.3477], ["N", "8c", 0.1209, 0.2186, 0.5036], ["N", "8c", 0.1895, 0.5366, 0.5059], ["N", "8c", 0.2113, 0.6774, 0.273]], "relaxed_in": "r²SCAN", "starting_structure": "a calculated one from the Materials Project"}, "ground_state": {"method": "r²SCAN", "program": "dft", "energy_above_hull_meV_per_atom": 0, "magnetic_order": "none"}, "notes_on_the_results": {"notes": ["Of the sites that DFT relaxed, the cheapest is N1.", "Relaxing moves the nearest atom, Mo, by 0.25 Å outwards.", "The crystal's gap in r²SCAN is 2.14 eV, and the vacancy leaves 2.0 electrons in it, about 0.7 eV above the valence band, and 1.0 electrons in it, about 1.8 eV above the valence band. In so small a cell, the vacancy's energy can lie 0.5 eV from a lone one's.", "A learned potential (PET-OMat) gave DFT its first guesses, and found no other low minimum by pushing the atoms around this vacancy. Also relaxed: N2, 0.05 eV higher (its largest move is N's 0.36 Å and its highest filled level lies about 1.9 eV above the valence band); N3, 0.12 eV higher (its largest move is N's 0.38 Å, its shortest new contact is Ba–N at 3.30 Å and its highest filled level lies about 1.9 eV above the valence band); N4, 0.19 eV higher (its largest move is Ba's 0.30 Å and its highest filled level lies about 2.2 eV above the valence band)."]}, "run_times": {"this_property": ["The learned potential PET-OMat, relaxations of a supercell with a vacancy (63 atoms, 4 defect positions): 87 s on 16 vCPUs (AMD EPYC).", "r²SCAN relaxation in a fixed cell, 11 runs (63 atoms, 4 k-points): from 24 s (5 steps) to 69 s (spin-polarised, 9 steps) on 16 vCPUs (AMD EPYC), summing to 8.1 min.", "r²SCAN relaxation in a fixed cell, 4 runs (4 k-points): from 45 s to 3.7 min (both of those: 63 atoms, 7 steps) on 4 vCPUs, summing to 7.7 min.", "r²SCAN single point, 18 runs (63 atoms, 4 k-points): from 56 s to 8.9 min (spin-polarised) on 4 vCPUs, summing to 43 min.", "r²SCAN single point, 2 runs (3×3×3 k-mesh): 20 s (64 atoms) and 2.6 min (63 atoms, spin-polarised) on 16 vCPUs.", "r²SCAN single point, 3 runs (63 atoms, 3×3×3 k-mesh): from 5 s to 7 s (spin-polarised) on one H100 GPU, summing to 19 s.", "r²SCAN single point (64 atoms, 4 k-points): 27 s on 4 vCPUs (AMD EPYC).", "Together these used 6.7 vCPU-hours and 19 s of an H100.", "Its runs, timed or not, include those on the perfect crystal, but not any shared ones behind its element's energy."]}}